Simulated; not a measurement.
{"material": "amorphous SiO₂/largely crystalline HfO₂ with an oxide layer of Tm, at 10.9×10¹⁴ cations/cm²", "family": "thinner and thicker dipole layers between amorphous silica and largely crystalline hafnia", "design": {"dopant": "Tm", "codopant": null, "share": 50, "cations": 12}, "added_cations_1e14_per_cm2": {"Tm": 10.88}, "method": "Learned potentials made this structure. NEP89 quenched the two films, and PET-MAD relaxed them, and then, with every mass set to 25 u, melted the middle of the stack at 5000 K, held it at 3200 K for 4.5 ps, cooled it to 1400 K in 9 ps and then to 100 K, and relaxed it. r²SCAN in our DFT code at 500 eV (PAW, Γ point, dipole correction) then relaxed it for up to 12 steps, towards 0.12 eV/Å. Atoms tagged 0 stayed where the potentials put them, and those tagged 2 moved as one body. The undoped stacks' and crystalline oxides' values were calculated beforehand in our DFT code, with the same PAW files. A threshold shift is the vacuum step of a blank, which is the same stack with a layer of HfO₂, less this stack's. The learned potential is poor for open 4f shells, so it melted Lu in place of Tm, and only the DFT relaxation tells the two apart. There Tm is trivalent, with its 4f electrons held in the core, so their levels are left out of the gap. The blank's layer has as many cations as this one. What HSE06 adds to the blank is taken from a blank with eight. No cell was tested for whether bonds still join the silica to the hafnia.", "check_against_measurements": "At this dose the method failed its check. With La, Al and Y, mean shifts from the blank were 0.37 V off, where predicting no shift gives 0.29, though the three came out in the measured order. From the stack with no layer, which wasn't the check's zero, they were 0.20 V off. The measured values were interpolated or scaled from other doses, and the other elements and quantities are unchecked at this one. No measured shift was compared for Tm.", "limits": "There is no silicon channel, gate metal or fixed charge, and the layer was put at the interface by hand. The potentials have no explicit long-range electrostatics. PET-MAD's energies favour large dipoles more than r²SCAN's do, so it probably exaggerates differences between layers. The slab's free faces can set its gap. The melt's height is fixed by an assumed volume for each oxide, which the added thickness mostly repeats.", "note": "This is one small glass. Its step scatters from glass to glass by 0.6 to 1.2 V, depending on the layer, so only the mean of many is a prediction. A state's shares are as our DFT code divides it among the atoms, and another division would give other shares.", "caution": "Some of these results are doubtful; see the notes after them.", "zero_of_the_shifts": "The blank only adds HfO₂ to HfO₂, which should shift nothing, yet its vacuum step lies 0.41 ± 0.05 V from that of the stack with no layer, for an unknown cause. So the zero of these shifts is unsure by about that much, and those from the blank were mostly more negative than the measured ones. This layer's mean shift is negative from the blank and positive from the stack with no layer, so the calculation doesn't show which way it moves a threshold.", "threshold_shift_of_all_cells_V": {"mean": -0.392, "standard_error": 0.08, "cells": 128, "mean_from_the_stack_with_no_layer": 0.018}, "r2SCAN": {"vacuum_step_hafnia_less_silica_eV": -1.388, "slab_gap_eV": 3.525, "highest_filled_state_shares": {"O": 0.94, "Si": 0.04, "Hf": 0.0, "Tm": 0.03}, "lowest_empty_state_shares": {"O": 0.41, "Si": 0.0, "Hf": 0.58, "Tm": 0.01}, "threshold_shift_V": 0.644, "largest_force_left_eV_per_angstrom": 0.177, "dopants": {"Tm": {"effective_coordination_number": 5.54, "oxygen_bond_angstrom": 2.235, "share_of_its_oxygens_on_Si": 0.48, "share_of_its_oxygens_on_Hf": 0.52}}, "Si_O_Si_bridges": 40, "oxygens_on_one_Si": 17, "O_O_bonds": 0}, "structure_from_the_learned_potentials": {"cell_angstrom": [10.5, 10.5, 30.0], "elements": "O O O Si O Si O Si O O O Si Si O Si O Si O O Si O O O Si Si O O O Si Si O Si O Si O Si O Si O Si O O Si O Si O O O O Si O O O O O O O O O O Si O Si O Si O O O O O Si O Hf Hf O Hf O O O O O O Hf O Hf Hf O Hf O Hf O O O O O Hf Hf Hf O O Hf O Hf O O O O Hf Hf O O O Hf O O O Hf O O Hf O O O Hf O O O O O O Hf O Hf O O O Hf O O Hf O O Hf O Tm O Tm O Tm O O O Tm O O O O Tm O O Tm Tm O Tm Tm O O O Tm Tm O Tm O O", "tags": "111010011010001111101001000000111001010101100100101101010011110010001110222112122122121111221112111212121121212122121122212221212111212212121221111111111111111111111111111111", "positions_angstrom": [[2.429, 6.028, 9.965], [1.755, 3.123, 13.792], [10.396, 2.08, 11.049], [3.048, 6.274, 8.466], [6.16, 6.213, 10.008], [3.704, 4.766, 6.0], [3.866, 1.414, 7.511], [2.711, 3.066, 12.409], [0.457, 9.592, 12.943], [5.513, 8.206, 5.386], [3.413, 4.974, 16.823], [8.765, 9.824, 6.318], [5.03, 0.634, 8.328], [2.208, 0.648, 5.562], [0.476, 9.029, 11.258], [4.479, 7.8, 11.863], [5.679, 7.374, 8.99], [6.992, 8.34, 12.273], [5.344, 10.2, 11.942], [8.962, 6.721, 6.51], [3.878, 0.01, 16.957], [8.94, 5.704, 7.789], [10.147, 10.12, 5.474], [1.393, 6.697, 11.061], [7.987, 1.631, 8.305], [7.657, 6.452, 5.539], [0.04, 3.918, 8.946], [5.44, 9.821, 7.436], [5.764, 9.775, 5.829], [8.961, 4.293, 8.586], [9.614, 9.932, 10.876], [5.726, 8.705, 11.376], [1.408, 1.633, 8.89], [3.611, 1.467, 5.91], [2.461, 5.691, 5.397], [7.394, 5.499, 10.867], [8.666, 0.412, 7.508], [9.223, 0.973, 11.068], [1.766, 6.825, 7.644], [2.0, 0.106, 8.92], [6.324, 6.992, 7.583], [7.96, 4.331, 9.86], [2.708, 6.13, 15.902], [6.371, 1.542, 8.378], [6.106, 6.777, 5.978], [8.435, 1.097, 12.528], [8.414, 3.063, 7.656], [5.112, 5.533, 5.574], [3.719, 0.045, 9.328], [1.471, 6.856, 6.035], [6.058, 8.748, 9.784], [1.59, 10.0, 10.401], [4.819, 0.511, 5.234], [0.945, 5.619, 12.147], [8.879, 8.308, 6.914], [6.639, 5.192, 12.287], [3.632, 4.993, 7.621], [3.628, 3.132, 5.588], [0.181, 7.636, 10.414], [8.284, 1.441, 9.87], [10.074, 9.616, 14.318], [0.122, 9.115, 15.783], [1.202, 9.896, 5.98], [1.726, 8.403, 5.501], [8.721, 1.8, 14.033], [1.096, 9.805, 7.585], [4.09, 7.516, 8.664], [7.354, 10.024, 5.502], [9.192, 3.281, 14.024], [2.054, 3.271, 10.896], [0.851, 2.794, 9.919], [10.402, 6.494, 5.768], [4.236, 9.428, 24.332], [9.493, 9.423, 24.344], [5.383, 0.675, 24.766], [2.691, 0.585, 18.5], [8.156, 7.555, 17.314], [0.456, 2.423, 22.948], [6.263, 9.462, 19.09], [5.708, 5.927, 22.947], [5.379, 4.178, 24.762], [4.96, 7.397, 17.266], [4.232, 5.924, 24.332], [8.239, 2.423, 22.761], [6.59, 6.47, 16.612], [1.574, 0.675, 23.23], [8.109, 0.66, 17.479], [0.222, 9.393, 20.482], [3.111, 9.885, 14.388], [7.86, 8.018, 19.371], [0.459, 9.425, 22.949], [8.234, 5.926, 22.761], [6.16, 0.71, 21.092], [3.669, 0.577, 20.316], [0.519, 2.369, 18.942], [1.568, 7.674, 23.226], [3.424, 6.964, 18.713], [4.789, 3.608, 17.64], [3.389, 9.018, 19.036], [2.942, 0.68, 24.705], [0.488, 5.93, 20.592], [0.136, 7.669, 24.76], [5.739, 5.919, 20.662], [5.378, 7.675, 24.763], [1.714, 5.833, 18.995], [3.299, 2.668, 18.711], [8.197, 0.675, 24.723], [3.987, 8.82, 15.815], [4.233, 2.424, 24.334], [5.961, 2.102, 18.564], [2.982, 5.921, 22.743], [9.854, 0.76, 14.729], [1.57, 4.173, 23.227], [2.987, 9.436, 22.744], [1.586, 1.575, 16.701], [5.714, 9.428, 22.953], [7.414, 0.794, 19.425], [5.784, 9.555, 15.314], [2.939, 4.176, 24.7], [9.49, 2.42, 24.344], [0.454, 5.922, 22.944], [1.345, 4.088, 21.149], [8.193, 7.676, 24.718], [6.824, 4.176, 23.243], [0.136, 4.172, 24.762], [6.156, 4.04, 21.131], [2.986, 2.423, 22.744], [8.657, 6.304, 11.396], [2.94, 7.677, 24.695], [0.734, 0.724, 21.154], [4.807, 9.373, 20.531], [4.562, 5.227, 19.157], [9.488, 5.921, 24.343], [2.391, 7.469, 16.848], [8.192, 4.174, 24.717], [8.242, 9.433, 22.762], [10.365, 2.641, 20.765], [0.14, 0.672, 24.764], [6.718, 7.768, 21.103], [6.828, 0.676, 23.247], [3.808, 4.21, 12.639], [5.713, 2.425, 22.954], [6.823, 7.676, 23.244], [8.534, 2.328, 19.883], [0.239, 4.694, 13.843], [9.425, 6.2, 14.801], [6.134, 0.872, 16.497], [9.901, 4.88, 17.604], [2.906, 1.549, 14.953], [1.277, 5.429, 15.657], [1.314, 7.774, 21.137], [4.261, 7.355, 20.574], [8.047, 6.801, 13.323], [3.194, 1.506, 12.642], [6.588, 4.547, 17.152], [1.931, 8.064, 11.86], [9.492, 4.611, 20.465], [8.26, 4.241, 18.774], [4.634, 2.423, 16.009], [0.902, 10.019, 18.668], [10.174, 6.837, 16.579], [4.682, 2.371, 20.878], [6.324, 6.488, 14.696], [1.37, 3.89, 17.783], [4.792, 5.96, 13.01], [3.581, 6.822, 14.742], [7.309, 1.39, 14.746], [7.177, 6.077, 19.254], [3.188, 9.846, 12.199], [10.249, 0.437, 17.044], [9.753, 7.46, 19.754], [6.884, 10.081, 13.521], [8.638, 8.945, 14.066], [8.812, 9.843, 19.947]]}, "structure_after_r2SCAN": {"cell_angstrom": [10.5, 10.5, 30.0], "elements": "O O O Si O Si O Si O O O Si Si O Si O Si O O Si O O O Si Si O O O Si Si O Si O Si O Si O Si O Si O O Si O Si O O O O Si O O O O O O O O O O Si O Si O Si O O O O O Si O Hf Hf O Hf O O O O O O Hf O Hf Hf O Hf O Hf O O O O O Hf Hf Hf O O Hf O Hf O O O O Hf Hf O O O Hf O O O Hf O O Hf O O O Hf O O O O O O Hf O Hf O O O Hf O O Hf O O Hf O Tm O Tm O Tm O O O Tm O O O O Tm O O Tm Tm O Tm Tm O O O Tm Tm O Tm O O", "tags": "111010011010001111101001000000111001010101100100101101010011110010001110222112122122121111221112111212121121212122121122212221212111212212121221111111111111111111111111111111", "positions_angstrom": [[2.426, 6.034, 9.95], [2.032, 3.284, 13.554], [10.573, 2.053, 10.965], [3.048, 6.274, 8.466], [5.964, 6.114, 10.032], [3.704, 4.766, 6.0], [3.866, 1.414, 7.511], [2.944, 3.24, 12.154], [0.708, 9.91, 12.722], [5.513, 8.206, 5.386], [3.786, 5.142, 16.404], [8.765, 9.824, 6.318], [5.03, 0.634, 8.328], [2.208, 0.648, 5.562], [0.545, 9.099, 11.129], [4.397, 8.044, 11.556], [5.666, 7.335, 8.984], [6.781, 8.246, 12.329], [5.542, 10.347, 11.707], [8.962, 6.721, 6.51], [4.105, 0.277, 16.605], [8.94, 5.704, 7.789], [10.147, 10.12, 5.474], [1.328, 6.753, 10.935], [7.987, 1.631, 8.305], [7.657, 6.452, 5.539], [0.04, 3.918, 8.946], [5.44, 9.821, 7.436], [5.764, 9.775, 5.829], [8.961, 4.293, 8.586], [9.633, 9.953, 10.807], [5.769, 8.816, 11.23], [1.478, 1.68, 8.763], [3.611, 1.467, 5.91], [2.461, 5.691, 5.397], [7.406, 5.57, 10.716], [8.666, 0.412, 7.508], [9.345, 1.019, 10.979], [1.766, 6.825, 7.644], [2.032, 0.148, 8.823], [6.324, 6.992, 7.583], [7.959, 4.32, 9.84], [3.056, 6.334, 15.564], [6.371, 1.542, 8.378], [6.106, 6.777, 5.978], [8.558, 1.234, 12.404], [8.414, 3.063, 7.656], [5.112, 5.533, 5.574], [3.752, 0.056, 9.335], [1.471, 6.856, 6.035], [6.231, 8.684, 9.688], [1.621, 10.068, 10.286], [4.819, 0.511, 5.234], [0.668, 5.674, 11.915], [8.879, 8.308, 6.914], [6.938, 5.214, 12.221], [3.632, 4.993, 7.621], [3.628, 3.132, 5.588], [0.245, 7.757, 10.194], [8.351, 1.51, 9.846], [10.29, 9.795, 14.061], [0.385, 9.278, 15.486], [1.202, 9.896, 5.98], [1.726, 8.403, 5.501], [8.829, 1.933, 13.889], [1.096, 9.805, 7.585], [4.09, 7.516, 8.664], [7.354, 10.024, 5.502], [9.325, 3.405, 13.976], [2.177, 3.378, 10.696], [0.943, 2.829, 9.816], [10.402, 6.494, 5.768], [4.79, 9.657, 23.835], [10.046, 9.652, 23.848], [5.936, 0.904, 24.269], [3.005, 0.893, 18.2], [8.53, 7.868, 16.893], [1.01, 2.652, 22.451], [6.682, 9.753, 18.592], [6.262, 6.156, 22.45], [5.932, 4.407, 24.265], [5.285, 7.552, 16.96], [4.786, 6.153, 23.835], [8.792, 2.652, 22.264], [6.964, 6.699, 16.295], [2.127, 0.904, 22.733], [8.473, 0.964, 17.105], [0.676, 9.589, 20.039], [3.41, 10.058, 14.09], [8.31, 8.286, 18.896], [1.013, 9.654, 22.452], [8.788, 6.156, 22.264], [6.635, 0.927, 20.664], [4.153, 0.857, 19.891], [1.057, 2.442, 18.546], [2.122, 7.903, 22.729], [3.8, 7.199, 18.403], [5.185, 3.85, 17.211], [3.777, 9.266, 18.68], [3.496, 0.909, 24.208], [0.899, 6.131, 20.127], [0.689, 7.898, 24.263], [6.22, 6.166, 20.2], [5.932, 7.904, 24.266], [2.1, 6.017, 18.542], [3.702, 2.917, 18.303], [8.75, 0.904, 24.226], [4.228, 9.02, 15.542], [4.787, 2.653, 23.837], [6.387, 2.404, 18.292], [3.535, 6.15, 22.246], [9.987, 0.899, 14.531], [2.124, 4.402, 22.73], [3.541, 9.665, 22.248], [1.881, 1.89, 16.268], [6.267, 9.657, 22.456], [7.889, 1.028, 19.044], [6.07, 9.645, 15.137], [3.493, 4.405, 24.204], [10.044, 2.65, 23.847], [1.007, 6.151, 22.447], [1.832, 4.316, 20.664], [8.747, 7.904, 24.221], [7.378, 4.404, 22.746], [0.689, 4.401, 24.265], [6.786, 4.301, 20.626], [3.54, 2.652, 22.247], [8.51, 6.675, 10.914], [3.493, 7.906, 24.198], [1.295, 0.915, 20.679], [5.249, 9.637, 20.089], [4.939, 5.42, 18.829], [10.042, 6.15, 23.846], [2.733, 7.661, 16.527], [8.746, 4.403, 24.22], [8.796, 9.662, 22.265], [10.87, 2.855, 20.337], [0.694, 0.901, 24.268], [7.232, 8.004, 20.629], [7.382, 0.905, 22.75], [3.985, 4.452, 12.316], [6.266, 2.654, 22.457], [7.377, 7.905, 22.747], [9.065, 2.506, 19.464], [0.424, 4.742, 13.736], [9.686, 6.366, 14.589], [6.389, 0.955, 16.322], [10.266, 4.987, 17.245], [3.29, 1.715, 14.644], [1.617, 5.644, 15.353], [1.798, 7.969, 20.638], [4.763, 7.625, 20.18], [8.329, 6.91, 13.018], [3.473, 1.694, 12.356], [6.968, 4.757, 16.786], [1.864, 8.069, 11.816], [9.946, 4.782, 20.035], [8.59, 4.39, 18.397], [5.026, 2.592, 15.695], [1.304, 10.184, 18.236], [10.546, 7.05, 16.308], [5.221, 2.649, 20.335], [6.629, 6.629, 14.433], [1.77, 4.058, 17.333], [5.073, 6.187, 12.684], [3.883, 7.055, 14.396], [7.42, 1.489, 14.543], [7.598, 6.34, 18.752], [3.257, 9.985, 11.919], [10.604, 0.702, 16.721], [10.205, 7.676, 19.238], [7.055, 10.173, 13.299], [8.903, 9.071, 13.668], [9.28, 10.076, 19.485]]}, "notes_on_the_results": {"known_limit": "Where our DFT code holds a lanthanide's 4f shell in the core, it uses pslibrary's PAW files with an added f projector. That projector was set by agreement with VASP, so a repeat in VASP isn't wholly independent. "}, "run_times": ["melt and quench of 2 cells with the learned potential PET-MAD, 64 runs (174 atoms): 3,238 to 5,021 s each on 4 vCPUs (AMD EPYC).", "r²SCAN relaxation in our DFT code, 128 runs (174 atoms): 156 to 1,093 s each on 16 vCPUs (AMD EPYC, Intel Xeon).", "HSE06 single point in our DFT code, 4 runs (174 atoms): 609 to 1,750 s each on 16 vCPUs (AMD EPYC, Intel Xeon)."]}